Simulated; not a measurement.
{"series": "Wet etching by water, with no further water molecules: MH–H with two M′H₃ groups", "what_changes": "the elements M and M′", "about": "These values are gathered from the members' own records, and the series may have further members that aren't given here. A pair of members is compared in the methods that have both. The methods disagree on it if two put it in opposite orders, each by more than any stated margin, and it's otherwise too close to tell if one is within that margin. Signs are counted likewise. A percentage is null where the mean size is within the margin. Agreement between methods doesn't show that they're right.", "quantities": [{"quantity": "the free-energy barrier at 25 °C, in kJ/mol, as the largest rise from the separate reactants, their complex or an intermediate", "methods_and_checks": ["Each cluster is a free molecule, whose name gives the bond that breaks after a dash, or as atoms 1 and 2 of its SMILES, and one step's rate isn't a film's etch rate. The functionals' values are def2-TZVPD single points by PySCF 2.15.1, in SMD water unless another continuum is named, on B3LYP-D4's structures, which a learned potential proposed, and with B3LYP-D4's vibrations. Any CCSD(T) is Psi4 1.11's DLPNO, with MP2's correction to the basis limit and ωB97M-V's solvation. The separate reactants are the cluster alone, and the etchant with its waters, each at 1 mol/L but for water, which is pure. Every method's barrier is along the path whose top is the lowest found by ωB97M-V, though it may start from a minimum beside that path, and every method's highest free energy is on that same path, which needn't be the lowest by the other methods. These calculations missed their check against measurements. ωB97M-V's barriers are 13 kJ/mol (17%) off on average for molecules in water, and order 49 of 53 clearly different pairs rightly, but its differences are about as far off as the measured ones are large. Against films' etch rates it's 27 kJ/mol (30%) off for Si, Ge and their compounds, and 44 (54%) too low for metals' oxides. It orders only 24 of 35 clear pairs of films rightly, and wrongly makes nitride faster than silica in dilute HF, and Ge slower than Si in H₂O₂."], "members": [{"member": "SiH(SiH₃)₂–H", "note": "Direct.", "ωB97M-V": 179.6, "PBE0-D3(BJ)": 172.9, "r²SCAN-D4": 167.6, "LC-ωPBE-D3(BJ)": 184.0, "CCSD(T)": 192.8, "ωB97M-V in C-PCM": 177.8}, {"member": "GeH(GeH₃)₂–H", "note": "Direct.", "ωB97M-V": 212.4, "PBE0-D3(BJ)": 206.0, "r²SCAN-D4": 201.3, "LC-ωPBE-D3(BJ)": 222.2, "CCSD(T)": 229.9, "ωB97M-V in C-PCM": 212.8}], "agreement": {"margin": 4.0, "all methods": {"on_each_member's_sign": {"agree": 2, "disagree": 0}, "on_each_pair's_order": {"agree": 1, "disagree": 0}}, "PBE0-D3(BJ) against ωB97M-V": {"on_each_member's_sign": {"agree": 2, "disagree": 0}, "on_each_pair's_order": {"agree": 1, "disagree": 0}, "mean_difference": -6.55, "mean_absolute_difference_as_percent_of_the_mean_size": 3.3, "mean_absolute_difference_in_changes_between_members_as_percent_of_their_mean_size": 0.9}, "r²SCAN-D4 against ωB97M-V": {"on_each_member's_sign": {"agree": 2, "disagree": 0}, "on_each_pair's_order": {"agree": 1, "disagree": 0}, "mean_difference": -11.5, "mean_absolute_difference_as_percent_of_the_mean_size": 5.9, "mean_absolute_difference_in_changes_between_members_as_percent_of_their_mean_size": 2.7}, "LC-ωPBE-D3(BJ) against ωB97M-V": {"on_each_member's_sign": {"agree": 2, "disagree": 0}, "on_each_pair's_order": {"agree": 1, "disagree": 0}, "mean_difference": 7.1, "mean_absolute_difference_as_percent_of_the_mean_size": 3.6, "mean_absolute_difference_in_changes_between_members_as_percent_of_their_mean_size": 16.5}, "CCSD(T) against ωB97M-V": {"on_each_member's_sign": {"agree": 2, "disagree": 0}, "on_each_pair's_order": {"agree": 1, "disagree": 0}, "mean_difference": 15.4, "mean_absolute_difference_as_percent_of_the_mean_size": 7.8, "mean_absolute_difference_in_changes_between_members_as_percent_of_their_mean_size": 13.1}, "ωB97M-V in C-PCM against ωB97M-V": {"on_each_member's_sign": {"agree": 2, "disagree": 0}, "on_each_pair's_order": {"agree": 1, "disagree": 0}, "mean_difference": -0.7, "mean_absolute_difference_as_percent_of_the_mean_size": 0.6, "mean_absolute_difference_in_changes_between_members_as_percent_of_their_mean_size": 6.7}}}, {"quantity": "the path's highest free energy above the separate reactants at 25 °C, in kJ/mol", "methods_and_checks": ["Each cluster is a free molecule, whose name gives the bond that breaks after a dash, or as atoms 1 and 2 of its SMILES, and one step's rate isn't a film's etch rate. The functionals' values are def2-TZVPD single points by PySCF 2.15.1, in SMD water unless another continuum is named, on B3LYP-D4's structures, which a learned potential proposed, and with B3LYP-D4's vibrations. Any CCSD(T) is Psi4 1.11's DLPNO, with MP2's correction to the basis limit and ωB97M-V's solvation. The separate reactants are the cluster alone, and the etchant with its waters, each at 1 mol/L but for water, which is pure. Every method's barrier is along the path whose top is the lowest found by ωB97M-V, though it may start from a minimum beside that path, and every method's highest free energy is on that same path, which needn't be the lowest by the other methods. These calculations missed their check against measurements. ωB97M-V's barriers are 13 kJ/mol (17%) off on average for molecules in water, and order 49 of 53 clearly different pairs rightly, but its differences are about as far off as the measured ones are large. Against films' etch rates it's 27 kJ/mol (30%) off for Si, Ge and their compounds, and 44 (54%) too low for metals' oxides. It orders only 24 of 35 clear pairs of films rightly, and wrongly makes nitride faster than silica in dilute HF, and Ge slower than Si in H₂O₂."], "members": [{"member": "SiH(SiH₃)₂–H", "ωB97M-V": 179.6, "PBE0-D3(BJ)": 172.9, "r²SCAN-D4": 167.6, "LC-ωPBE-D3(BJ)": 184.0, "CCSD(T)": 192.8, "ωB97M-V in C-PCM": 177.8}, {"member": "GeH(GeH₃)₂–H", "ωB97M-V": 212.4, "PBE0-D3(BJ)": 206.0, "r²SCAN-D4": 201.3, "LC-ωPBE-D3(BJ)": 222.2, "CCSD(T)": 229.9, "ωB97M-V in C-PCM": 212.8}], "agreement": {"margin": 4.0, "all methods": {"on_each_member's_sign": {"agree": 2, "disagree": 0}, "on_each_pair's_order": {"agree": 1, "disagree": 0}}, "PBE0-D3(BJ) against ωB97M-V": {"on_each_member's_sign": {"agree": 2, "disagree": 0}, "on_each_pair's_order": {"agree": 1, "disagree": 0}, "mean_difference": -6.55, "mean_absolute_difference_as_percent_of_the_mean_size": 3.3, "mean_absolute_difference_in_changes_between_members_as_percent_of_their_mean_size": 0.9}, "r²SCAN-D4 against ωB97M-V": {"on_each_member's_sign": {"agree": 2, "disagree": 0}, "on_each_pair's_order": {"agree": 1, "disagree": 0}, "mean_difference": -11.5, "mean_absolute_difference_as_percent_of_the_mean_size": 5.9, "mean_absolute_difference_in_changes_between_members_as_percent_of_their_mean_size": 2.7}, "LC-ωPBE-D3(BJ) against ωB97M-V": {"on_each_member's_sign": {"agree": 2, "disagree": 0}, "on_each_pair's_order": {"agree": 1, "disagree": 0}, "mean_difference": 7.1, "mean_absolute_difference_as_percent_of_the_mean_size": 3.6, "mean_absolute_difference_in_changes_between_members_as_percent_of_their_mean_size": 16.5}, "CCSD(T) against ωB97M-V": {"on_each_member's_sign": {"agree": 2, "disagree": 0}, "on_each_pair's_order": {"agree": 1, "disagree": 0}, "mean_difference": 15.4, "mean_absolute_difference_as_percent_of_the_mean_size": 7.8, "mean_absolute_difference_in_changes_between_members_as_percent_of_their_mean_size": 13.1}, "ωB97M-V in C-PCM against ωB97M-V": {"on_each_member's_sign": {"agree": 2, "disagree": 0}, "on_each_pair's_order": {"agree": 1, "disagree": 0}, "mean_difference": -0.7, "mean_absolute_difference_as_percent_of_the_mean_size": 0.6, "mean_absolute_difference_in_changes_between_members_as_percent_of_their_mean_size": 6.7}}}, {"quantity": "the free energy of the whole reaction with the neutral reagent, between separate molecules with no explicit water at 25 °C, in kJ/mol", "methods_and_checks": ["Each cluster is a free molecule, whose name gives the bond that breaks after a dash, or as atoms 1 and 2 of its SMILES, and one step's rate isn't a film's etch rate. The functionals' values are def2-TZVPD single points by PySCF 2.15.1, in SMD water unless another continuum is named, on B3LYP-D4's structures, which a learned potential proposed, and with B3LYP-D4's vibrations. Any CCSD(T) is Psi4 1.11's DLPNO, with MP2's correction to the basis limit and ωB97M-V's solvation. The separate reactants are the cluster alone, and the etchant with its waters, each at 1 mol/L but for water, which is pure.", "Against eight measured equilibria, ωB97M-V's net reactions are 28 kJ/mol (109%) too favourable for the four in which HF replaces a borate's OH, and 6 (47%) off on average for the rest."], "members": [{"member": "SiH(SiH₃)₂–H", "ωB97M-V": -41.3, "PBE0-D3(BJ)": -34.7, "r²SCAN-D4": -45.9, "LC-ωPBE-D3(BJ)": -37.4, "CCSD(T)": -39.3, "ωB97M-V in C-PCM": -48.6}, {"member": "GeH(GeH₃)₂–H", "ωB97M-V": 6.4, "PBE0-D3(BJ)": 11.6, "r²SCAN-D4": 1.1, "LC-ωPBE-D3(BJ)": 10.6, "CCSD(T)": 9.6, "ωB97M-V in C-PCM": 5.1}], "agreement": {"margin": 4.0, "all methods": {"on_each_member's_sign": {"agree": 1, "disagree": 0, "too_close_to_tell": 1}, "on_each_pair's_order": {"agree": 1, "disagree": 0}}, "PBE0-D3(BJ) against ωB97M-V": {"on_each_member's_sign": {"agree": 2, "disagree": 0}, "on_each_pair's_order": {"agree": 1, "disagree": 0}, "mean_difference": 5.9, "mean_absolute_difference_as_percent_of_the_mean_size": 24.7, "mean_absolute_difference_in_changes_between_members_as_percent_of_their_mean_size": 2.9}, "r²SCAN-D4 against ωB97M-V": {"on_each_member's_sign": {"agree": 1, "disagree": 0, "too_close_to_tell": 1}, "on_each_pair's_order": {"agree": 1, "disagree": 0}, "mean_difference": -4.95, "mean_absolute_difference_as_percent_of_the_mean_size": 20.8, "mean_absolute_difference_in_changes_between_members_as_percent_of_their_mean_size": 1.5}, "LC-ωPBE-D3(BJ) against ωB97M-V": {"on_each_member's_sign": {"agree": 2, "disagree": 0}, "on_each_pair's_order": {"agree": 1, "disagree": 0}, "mean_difference": 4.05, "mean_absolute_difference_as_percent_of_the_mean_size": 17.0, "mean_absolute_difference_in_changes_between_members_as_percent_of_their_mean_size": 0.6}, "CCSD(T) against ωB97M-V": {"on_each_member's_sign": {"agree": 2, "disagree": 0}, "on_each_pair's_order": {"agree": 1, "disagree": 0}, "mean_difference": 2.6, "mean_absolute_difference_as_percent_of_the_mean_size": 10.9, "mean_absolute_difference_in_changes_between_members_as_percent_of_their_mean_size": 2.5}, "ωB97M-V in C-PCM against ωB97M-V": {"on_each_member's_sign": {"agree": 2, "disagree": 0}, "on_each_pair's_order": {"agree": 1, "disagree": 0}, "mean_difference": -4.3, "mean_absolute_difference_as_percent_of_the_mean_size": 18.0, "mean_absolute_difference_in_changes_between_members_as_percent_of_their_mean_size": 12.6}}}]}